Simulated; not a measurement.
{"formula": "BaSr3Te4", "space_group": "Pm-3m", "property": "band gap under pressure", "method": {"name": "r²SCAN+rVV10, from cells of slightly less and more volume with the shape and atoms relaxed, at 0 K", "program": "dft", "known_error": "In our tests of r²SCAN on nine mostly stiff crystals without moments, the gap's dE/d ln V was on average 1.0 eV from the measured one and its dE/dP 7 meV per GPa, though a soft crystal's error per GPa can be many times that."}, "notes": ["The slopes leave out spin–orbit coupling, which can change them.", "The remaining notes are on the crystal's structure and ground state.", "The gap in r²SCAN+rVV10 is typically 20 to 30% too narrow, by our tests.", "With spin–orbit coupling a gap in r²SCAN+rVV10 is usually too narrow, so it needn't be nearer the real one than the gap without."], "values": {"gap_slope_with_pressure_meV_per_GPa": -69.5, "gap_slope_with_log_volume_eV": 2.46, "least_direct_gap_slope_with_log_volume_eV": 2.46, "hydrostatic_bulk_modulus_GPa": 35.4}, "structure": {"cell": {"a": 6.766}, "sites": [["Ba", "1a", 0, 0, 0], ["Sr", "3c", 0, 0.5, 0.5], ["Te", "1b", 0.5, 0.5, 0.5], ["Te", "3d", 0.5, 0, 0]], "relaxed_in": "r²SCAN+rVV10", "starting_structure": "a calculated one from the Alexandria database"}, "ground_state": {"method": "r²SCAN+rVV10", "program": "dft", "energy_above_hull_meV_per_atom": 20, "band_gap_eV": 2.02, "band_gap_with_spin_orbit_eV": 1.75, "magnetic_order": "none"}, "notes_on_the_results": {"notes": ["With 2% less and more volume (steps of 0.02 in ln V), and the shape and atoms relaxed, the pressure changes by +0.74 and −0.68 GPa, which is a bulk modulus of 35.4 GPa.", "The r²SCAN+rVV10 gap changes by −50 meV when squeezed and by +48 meV when stretched, so dE/d ln V is 2.46 eV and dE/dP is −69.5 meV per GPa.", "The gap stays direct, so the least direct gap has nearly the same slope."]}, "run_times": {"this_property": ["r²SCAN+rVV10 relaxation in a fixed cell, 3 runs (8 atoms, 128 k-points, 1 step): 10 to 12 s each on 4 vCPUs (AMD EPYC), summing to 33 s.", "r²SCAN+rVV10 single point with band energies, 3 runs (8 atoms, 32 k-points, bands at 16 k-points): 10 to 11 s each on 4 vCPUs (AMD EPYC), summing to 32 s.", "Together these used 4.3 vCPU-minutes."]}}